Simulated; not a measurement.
{"formula": "NaCeNiS3", "space_group": "Cmcm", "property": "altermagnetism and spin splitting", "method": {"name": "r²SCAN", "program": "dft", "known_error": "Its classing of a given order agreed with a second analysis for all 137 antiferromagnets in our tests, so it is as sure as the calculated order and structure."}, "notes": ["These values belong to the calculated collinear order, which may well not be the real one, and another order would have others.", "The remaining notes are on the crystal's structure and ground state.", "r²SCAN leaves the 4f electron of trivalent Ce at the Fermi level, which can make an insulator a metal. A partly filled 4f shell has several states in r²SCAN, and a calculation can end in one that is up to 0.1 eV per atom above the lowest.", "Without a U, r²SCAN can turn an insulating sulfide or selenide with moments into a metal, as r²SCAN did GaV₄S₈ in our tests, though most such metals had no gap in HSE06 either.", "r²SCAN can give a metal moments that are too large, or that the real one lacks, and can choose the wrong order."], "caution": "The crystal's structure or ground state is in some doubt; see the notes after the results.", "values": {"is_altermagnet": false, "largest_spin_moment_within_a_sphere_μB": 0.99}, "structure": {"cell": {"a": 3.981, "b": 12.463, "c": 10.58}, "sites": [["Na", "4c", 0, 0.2461, 0.25], ["Ce", "4a", 0, 0, 0], ["Ni", "4c", 0, 0.519, 0.25], ["S", "4c", 0, 0.9277, 0.25], ["S", "8f", 0, 0.3666, 0.5834]], "relaxed_in": "r²SCAN", "starting_structure": "a calculated one from the Alexandria database"}, "ground_state": {"method": "r²SCAN", "program": "dft", "energy_above_hull_meV_per_atom": 84, "magnetic_order": "antiferromagnetic", "kind_of_order_is_decided_in_this_method": false}, "notes_on_the_results": {"notes": ["In the calculated order, spins are parallel out to 5.31 Å, and opposed in all of the Ni–Ni pairs at 6.54 Å and in none at 6.64 Å. The real crystal's pattern can be another.", "It isn't an altermagnet, since a translation takes one spin's atoms to the other's, which makes the two spins' bands the same at every k-point. None of the orders that were searched is one.", "The remaining notes are on the crystal's structure and ground state.", "The magnetic order is undecided, since the lowest states are too close to rank with confidence."]}}